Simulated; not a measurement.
{"formula": "InCl", "space_group": "Cmcm", "property": "Seebeck coefficient against doping and temperature", "of": {"carriers": "holes"}, "method": {"name": "Boltzmann equation at a constant relaxation time, on r²SCAN's bands with spin–orbit coupling and without rVV10", "program": "The DFT code and BoltzTraP2 26.3.1", "known_error": "In our only tests with gaps over 1 eV in r²SCAN, on three oxides and TiCoSb, whose gaps reach 2.2 eV, it fell short of all 14 measured coefficients, typically by a third."}, "notes": ["BoltzTraP2 interpolated the bands from 359 k-points that symmetry leaves distinct, and misses further points near the edges by about 1 meV.", "Each mass is that of one parabolic band with as many holes and the same conductivity or Seebeck coefficient.", "While one sign of carrier conducts, the coefficient depends on how the relaxation time changes with energy, and not on its length. The second set of values has scattering in proportion to the density of states, which in doped crystals missed measurements by more, nearly always falling short, and sometimes had the wrong sign.", "The highest power factor is sought among the dopings of 10¹⁷ to 10²¹ per cm³ that give the coefficient the carriers' own sign, and leave the Fermi level within 0.5 eV of the gap.", "Doping only moves the Fermi level in the static crystal's bands, which is crude at 10²¹ per cm³. Phonon drag and polarons are left out, and whether the crystal can be so doped or so heated isn't calculated.", "The remaining notes are on the crystal's structure and ground state.", "The gap of a halide in r²SCAN+rVV10 is typically 25 to 35% too narrow, by our tests."], "caution": "Some of these results are doubtful; see the notes after them.", "structure": {"cell": {"a": 4.187, "b": 12.122, "c": 4.434}, "sites": [["In", "4c", 0, 0.1075, 0.25], ["Cl", "4c", 0, 0.3395, 0.25]], "relaxed_in": "r²SCAN+rVV10", "starting_structure": "a calculated one from the Materials Project"}, "values": {"net_doping_per_cm3": [1e+18, 1e+19, 1e+20, 1e+21], "seebeck_coefficient_microvolt_per_K": {"300 K": [460, 267, 102, 13], "600 K": [546, 348, 160, 28], "900 K": [583, 391, 197, 45]}, "seebeck_coefficient_with_scattering_by_density_of_states_microvolt_per_K": {"300 K": [397, 208, 77, 1], "600 K": [500, 305, 132, 4], "900 K": [547, 355, 168, 9]}, "seebeck_coefficient_by_axis_microvolt_per_K": {"a": {"300 K": [461, 268, 102, 11], "600 K": [546, 348, 159, 23], "900 K": [581, 389, 194, 37]}, "b": {"300 K": [419, 224, 54, 6], "600 K": [491, 294, 107, 16], "900 K": [490, 336, 146, 42]}, "c": {"300 K": [463, 270, 105, 15], "600 K": [550, 352, 163, 30], "900 K": [589, 395, 201, 49]}}, "conductivity_over_relaxation_time_1e18_per_ohm_m_s": {"300 K": [0.077, 0.77, 7.1, 45], "600 K": [0.071, 0.7, 6.7, 44], "900 K": [0.066, 0.65, 6.2, 42]}, "conductivity_over_relaxation_time_by_axis_1e18_per_ohm_m_s": {"a": {"300 K": [0.082, 0.82, 7.7, 44], "600 K": [0.076, 0.75, 7.2, 43], "900 K": [0.07, 0.69, 6.6, 42]}, "b": {"300 K": [0.015, 0.14, 0.83, 1.7], "600 K": [0.0092, 0.089, 0.65, 1.7], "900 K": [0.0068, 0.064, 0.52, 1.8]}, "c": {"300 K": [0.14, 1.3, 13, 88], "600 K": [0.13, 1.3, 12, 86], "900 K": [0.12, 1.2, 12, 84]}}, "undoped_seebeck_coefficient_microvolt_per_K": {"600 K": -24, "900 K": -44}, "undoped_seebeck_coefficient_with_scattering_by_density_of_states_microvolt_per_K": {"600 K": 17, "900 K": 51}, "undoped_seebeck_coefficient_by_axis_microvolt_per_K": {"a": {"600 K": -8, "900 K": -34}, "b": {"600 K": -880, "900 K": -691}, "c": {"600 K": 263, "900 K": 156}}, "undoped_conductivity_over_relaxation_time_1e18_per_ohm_m_s": {"600 K": 0.0001, "900 K": 0.0077}, "undoped_conductivity_over_relaxation_time_by_axis_1e18_per_ohm_m_s": {"a": {"600 K": 0.00011, "900 K": 0.0081}, "b": {"600 K": 5e-05, "900 K": 0.0037}, "c": {"600 K": 0.00014, "900 K": 0.011}}, "undoped_carriers_of_each_sign_per_cm3": {"600 K": 700000000000000.0, "900 K": 5.7e+16}, "fermi_level_below_the_valence_band_top_eV": {"300 K": [-0.07, -0.01, 0.09, 0.46], "600 K": [-0.2, -0.08, 0.07, 0.46], "900 K": [-0.35, -0.17, 0.03, 0.45]}, "conductivity_mass_in_electron_masses": {"300 K": [0.36, 0.37, 0.4, 0.63], "600 K": [0.4, 0.4, 0.42, 0.64], "900 K": [0.43, 0.43, 0.45, 0.66]}, "seebeck_mass_in_electron_masses": {"300 K": [0.77, 0.78, 0.79, 0.44], "600 K": [0.75, 0.75, 0.72, 0.46], "900 K": [0.7, 0.7, 0.67, 0.5]}, "highest_power_factor_over_relaxation_time_1e10_W_per_m_K2_s": {"300 K": 7.9, "600 K": 17, "900 K": 25}, "doping_at_that_power_factor_per_cm3": {"300 K": 5e+19, "600 K": 1e+20, "900 K": 1e+20}, "seebeck_coefficient_at_that_power_factor_microvolt_per_K": {"300 K": 141, "600 K": 163, "900 K": 169}, "gap_of_these_bands_eV": 1.15}, "ground_state": {"method": "r²SCAN+rVV10", "program": "dft", "energy_above_hull_meV_per_atom": 7, "magnetic_order": "none"}, "notes_on_the_results": {"notes": ["The bands have a gap of 1.15 eV, against a gap of 1.17 eV without spin–orbit coupling.", "Within 0.3 eV of their top, the valence bands have maxima at a point near k = (0.52, 0, 0) (2 valleys). Here k is in the reciprocal axes of the conventional cell. Valleys with a barrier of under 15 meV between them count as one.", "The undoped values hang on the gap, and the coefficient above all on the assumption that electrons and holes have the same relaxation time. At 600 and 900 K the two sets disagree even in its sign, so the bands alone don't settle it. At 600 and 900 K they hold only for a perfect crystal, since a real one's defects can outnumber so few carriers. At 600 K the coefficient can be tens of μV/K off, since the sums count no state over 18 kT from the Fermi level. At 300 K the gap is too wide for the sums to give them.", "The values without an axis are for grains of all orientations side by side. It can conduct under 5% as well along b as it does at best, so the coefficient there is of little use, and a few carriers of the other sign can set it.", "The remaining notes are on the crystal's structure and ground state.", "The crystal's relaxation began in space group Cmc2_1 with 4 atoms in the primitive cell, and ended within 0.03 Å of the higher symmetry of space group Cmcm."]}, "run_times": {"this_property": ["r²SCAN single point, 2 runs (4 atoms): 5 s (100 k-points) and 8 s (324 k-points) on 4 vCPUs (AMD EPYC).", "r²SCAN single point with band energies, 3 runs (4 atoms, 100 k-points): from 5 s (bands at 31 k-points) to 7 s (bands at 106 k-points) on 4 vCPUs (AMD EPYC), summing to 17 s.", "r²SCAN+SOC single point with band energies, 3 runs (4 atoms, 100 k-points): from 7 s (bands at 70 k-points) to 11 s (bands at 173 k-points) on 16 vCPUs (Intel Xeon), summing to 28 s.", "r²SCAN+SOC single point with band energies (4 atoms, 100 k-points, bands at 7 k-points): 15 s on 4 vCPUs (Intel Xeon).", "BoltzTraP2, band interpolation and Boltzmann transport (4 atoms, 3 bands, 359 irreducible k-points): 15 s on 4 vCPUs (AMD EPYC).", "BoltzTraP2, band interpolation and search for valleys (4 atoms, 3 bands, 359 irreducible k-points): 12 s on 4 vCPUs (AMD EPYC).", "Together these used 12 vCPU-minutes."]}}